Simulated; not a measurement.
{"formula": "CsSrPS4", "space_group": "P2_1/m", "property": "orbital make-up of the electronic states", "method": {"name": "r²SCAN+rVV10, with Löwdin's projections of the states", "program": "our DFT code", "known_error": "In our tests on 61 crystals, our DFT code and VASP agreed within 0.05 eV on a centre and 1 point on a share nine times in ten, but another choice of orbitals often changes a share by 10 to 60% of itself, and typically moves a centre by 0.1 eV, or by 0.3 for an early metal's d and 0.7 for a metal's p."}, "notes": ["Our DFT code projects the states on free atoms' orbitals, made orthogonal by Löwdin's method, and our own script averages over energy, so counts and shares are approximate.", "A shell's centre is the mean energy of the middle 80% of its filled states, over all its element's atoms, and its marks are the means around their 10% and 90% points. Its count includes its share of the bonds, so a formally empty shell has one too.", "Energies are from the valence-band top, and states are counted down to −17 eV. A shell may have gaps between its marks, so its centre is a mean and needn't be a level. Weight in a distant band can pull a mark far out, and the centre too.", "The shares of the highest filled and the lowest empty state are means over any states that are degenerate with them. Those within 0.3 eV can differ, since a flatter band nearby can outweigh that state.", "The empty d shell of Sr is projected on for the shares, and not for the counts.", "The empty d shell of Cs isn't projected on, so the other atoms' shares take in part of that weight.", "The d shell of Sr is wide enough to take in part of the neighbours' states, so its weight in the filled states can be too high.", "These states are calculated without spin–orbit coupling, which would split Cs 5p.", "The remaining notes are on the crystal's structure and ground state.", "The gap in r²SCAN+rVV10 is typically 20 to 30% too narrow, by our tests."], "caution": "Some of these results are doubtful; see the notes after them.", "values": {"filled_shells": {"Cs 5p": {"electrons_per_atom": 6.0, "centre_eV": -7.49, "lower_mark_eV": -7.8, "upper_mark_eV": -7.0}, "P 3p": {"electrons_per_atom": 2.8, "centre_eV": null, "lower_mark_eV": null, "upper_mark_eV": -4.3}, "S 3p": {"electrons_per_atom": 4.9, "centre_eV": -1.93, "lower_mark_eV": -5.4, "upper_mark_eV": -0.4}}, "shares_within_0.3_eV_of_the_valence_band_top_percent": {"S 3p": 96, "Sr 4d": 3, "the rest": 2}, "shares_within_0.3_eV_of_the_conduction_band_bottom_percent": {"S 3p": 41, "Sr 4d": 9, "P 3p": 2, "the rest": 48}, "shares_of_the_highest_filled_state_percent": {"S 3p": 97, "Sr 4d": 1, "the rest": 1}, "shares_of_the_lowest_empty_state_percent": {"S 3p": 40, "Sr 4d": 11, "P 3p": 1, "the rest": 48}}, "structure": {"cell": {"a": 6.367, "b": 6.782, "c": 9.587, "beta": 110.55}, "sites": [["Cs", "2e", 0.1824, 0.25, 0.4154], ["Sr", "2e", 0.28, 0.25, 0.9664], ["P", "2e", 0.6758, 0.25, 0.8071], ["S", "2e", 0.851, 0.25, 0.0332], ["S", "2e", 0.8805, 0.25, 0.6862], ["S", "4f", 0.5257, 0.5058, 0.2368]], "relaxed_in": "r²SCAN+rVV10", "starting_structure": "a calculated one from the Alexandria database"}, "ground_state": {"method": "r²SCAN+rVV10", "program": "our DFT code", "energy_above_hull_meV_per_atom": 0, "magnetic_order": "none"}, "notes_on_the_results": {"notes": ["Part of P 3p lies far down, among the s bands, which pull its lower mark down to −12.4 eV, and can pull its centre too, which comes out at −7.52 eV, so neither is given as a value.", "The highest energy at which Cs 5p holds most of the states is −7.03 eV, and the next band begins 2.00 eV above that.", "The rest of the states lies in shells that aren't named, such as most elements' outer s, or in no orbital, as between the atoms. At the conduction-band bottom it is so large that the named shells are a poor description. Most metals' empty p shells aren't projected on, so their neighbours' counts and shares take in part of that weight."]}, "run_times": {"this_property": ["Our DFT code, r²SCAN+rVV10 single point with density of states, 2 runs (14 atoms, 48 k-points, 504-point k-mesh for the density of states): 32 to 48 s each on 16 vCPUs.", "Of these, the runs added for the analysis of the shells (methods run: r²SCAN+rVV10) used 13 vCPU-minutes.", "Of these, the runs added for the analysis of the band edges (methods run: r²SCAN+rVV10) used 8.5 vCPU-minutes.", "A calculation may also rest on runs that weren't added for it."]}}